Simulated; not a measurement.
{"compound": "Ga(C11H22N3Si2)(Me)2", "formula": "C13H28GaN3Si2", "g_per_mol": 352.3, "ligands_with_charges_guessed_from_their_bond_lengths": {"C11H22N3Si2": "C[Si](C)(C)[N-]c1cccc(N[Si](C)(C)C)n1, bound by 2 N in the start", "Me": "[CH3-], bound by 1 C in the start"}, "crystal": "This packing is hypothetical. The start is the measured structure of Al(C11H22N3Si2)(Me)2 (at 100 K, Bawari et al., 2019, doi:10.1039/c8dt05105d; COD 7049785), with its Al replaced by Ga. A real crystal of the compound, if there is one, may pack or join in another way, which would probably make it less volatile. As it's used here, it's in P2_1/c and is made of molecules, with 4 C13H28GaN3Si2 in a primitive cell.", "method": "Plane-wave PAW DFT in VASP 6.6.1, at 520 eV, without spin–orbit coupling. rev-vdW-DF2 relaxed the crystal, with its cell and in its starting symmetry unless a mode at Γ proved clearly unstable, and the free molecule. r²SCAN-D4, r²SCAN+rVV10 and, in all but the dearest crystals, PBE0-D4 are single points on those structures. The compound is taken to stay this crystal and to evaporate whole: melting, other crystal forms, the loss of a ligand and decomposition weren't calculated, so a value doesn't show that it can be sublimed. Each molecule is in a cube that keeps it over 9 Å from its images, with a dipole correction. The crystal's k-mesh is 3×2×1 for its energies, in a primitive cell of 6.3×13.5×22.3 Å, and repeats over at least 10.5 Å for its relaxation. PBE0's exact exchange is cut off at 7 Å in both phases. No larger or smaller molecule was tried in the vapour. Its vibrations weren't calculated, so it has no vapour pressure, and the crystal's stability is untested.", "known_errors": ["In a check against measurements, rev-vdW-DF2 met our marks for enthalpies and temperatures, but missed our mark for changes between like compounds. They're mostly halides, carbonyls, cyclopentadienyls and β-diketonates, with no amide or alkoxide. Some vibrations, single points and gases' shapes were redone after its first scores.", "On 69 measured crystals the enthalpy's mean error was 13% in rev-vdW-DF2, 13% in r²SCAN-D4, 19% in r²SCAN+rVV10 and 11% in PBE0-D4, with biases of +8%, +3%, +17% and +3%. Part of that is the measurements', as two of one compound differ by 13% on average, in the 39 that have several. In rev-vdW-DF2 the change between 92 like pairs was off by 14 kJ/mol (81% of its mean size), with the right sign in 40 of the 53 changes of 10 kJ/mol or more.", "On 29, the kelvins at which a measured pressure is reached were off by 8%, 12%, 8% and 12%, in that order of methods, and the pressures by a mean 1.0, 1.6, 1.0 and 1.7 powers of ten. For the 16 metal-organics, hypothetical packings included, log10 of the calculated pressure over the measured one averaged +1.2, +1.9, +0.1 and +2.4, and 9 M(acac)3's entropies of sublimation were 12 to 20% too high, which r²SCAN+rVV10's high enthalpies offset.", "Hypothetical packings were off by 24% in 25 enthalpies and 15% in 6 temperatures, in rev-vdW-DF2. The worst temperature, ZrBr4's, was off by -44%.", "A second DFT program, our DFT code, repeated 44 early crystals' static energies on the same structures. It differed by a mean 1.5% in r²SCAN+rVV10, but was always lower in rev-vdW-DF2: by 4 to 7% for compounds with carbon, and by up to 18% for halides.", "In small crystals, 680 eV (six tested) or finer grids (five) moved the static energies by 0.6% at most. Another 3 Å on the least vacuum and the mesh's least repeat (eleven) moved them by up to 0.3%, or 2% in SbI3. A larger cell for the vibrations moved six crystals' entropies by up to 1.6%, and their lowest optical modes by up to 7%, but in 39 whose first cell had forces of over 0.04 eV/Å it moved the entropy by up to 6%, and in 17 of those a low mode by 10 to 58%. ", "For a random 30 early molecules of over 35 atoms, a longer search of the gas's shapes, from another seed, gained at most 0.6 kJ/mol (0.3% of the static energy). "], "spin": {"net_unpaired_electrons": "0", "about": "No other spin of the crystal's own molecule was calculated."}, "sublimation": [{"change": "Ga(C11H22N3Si2)(Me)2, crystal → Ga(C11H22N3Si2)(Me)2, gas", "static_energy_kJ_per_mol": {"rev-vdW-DF2": 117.4, "r²SCAN-D4": 110.5, "r²SCAN+rVV10": 118.8, "PBE0-D4": 112.7, "range": "8.3 kJ/mol, 7% of their mean size"}, "enthalpy_at_298_K_kJ_per_mol_guessed_as_2RT_less": {"rev-vdW-DF2": 112.5, "r²SCAN-D4": 105.5, "r²SCAN+rVV10": 113.8, "PBE0-D4": 107.8, "range": "8.3 kJ/mol, 8% of their mean size"}}], "parts_of_the_first_static_energy_kJ_per_mol": {"parting_the_rigid_molecules_in_rev-vdW-DF2": 122.3, "their_relaxing_in_the_gas_in_rev-vdW-DF2": -4.9, "the_D4_term_of_r²SCAN-D4": 76.2, "the_D4_term_of_PBE0-D4": 124.8}, "in_rev-vdW-DF2": {"mean_bonds_Å": {"relaxed_crystal": {"Ga–N": 2.047, "Ga–C": 1.978}, "gas": {"Ga–N": 2.048, "Ga–C": 1.972}}, "crystal": {"density_g_per_cm3": 1.229, "short_contacts_between_molecules_Å": {"C···H": 2.65, "H···H": 2.17, "C···C": 3.33, "Ga···C": 3.88}, "space_group": "P2_1/c", "hall_symbol": "-P 2ybc", "cell_Å_and_degrees": [6.336, 13.489, 22.348, 90.0, 94.833, 90.0], "fractional_sites": "Ga 0.1232 0.1824 0.1384; Si 0.5501 0.1809 0.9320; Si 0.9258 0.4009 0.1966; N 0.4091 0.1949 0.9966; N 0.2287 0.2722 0.0705; N 0.0536 0.3259 0.1476; C 0.3401 0.3727 0.9912; C 0.2504 0.4550 0.0171; C 0.3265 0.2799 0.0193; C 0.1496 0.4473 0.0697; C 0.6360 0.0480 0.9343; C 0.7876 0.2644 0.9351; C 0.3672 0.2046 0.8630; C 0.8546 0.3178 0.2593; C 0.6786 0.4567 0.1579; C 0.1068 0.5025 0.2280; C 0.8773 0.1046 0.1040; C 0.3597 0.1368 0.1950; C 0.1404 0.3532 0.0967; H 0.4190 0.3802 0.9500; H 0.2595 0.5271 0.9951; H 0.0772 0.5116 0.0894; H 0.3872 0.1337 0.0221; H 0.7345 0.0315 0.9762; H 0.7315 0.0326 0.8964; H 0.4978 0.9980 0.9301; H 0.7460 0.3418 0.9241; H 0.8965 0.2390 0.9023; H 0.8750 0.2632 0.9800; H 0.2367 0.1503 0.8602; H 0.4511 0.1978 0.8219; H 0.2970 0.2794 0.8632; H 0.7314 0.2636 0.2440; H 0.7935 0.3623 0.2955; H 0.9937 0.2765 0.2789; H 0.7159 0.5065 0.1211; H 0.5905 0.5003 0.1894; H 0.5717 0.3985 0.1383; H 0.2482 0.4713 0.2535; H 0.0243 0.5502 0.2587; H 0.1625 0.5505 0.1926; H 0.7634 0.1545 0.0792; H 0.7973 0.0674 0.1397; H 0.9273 0.0473 0.0730; H 0.5096 0.1680 0.1819; H 0.3748 0.0555 0.1965; H 0.3364 0.1631 0.2407"}, "gas": {"Ga(C11H22N3Si2)(Me)2": {"search": "The learned potential OrbMol-v2 relaxed 24 shaken starts, with any groups turned, and no other isomer tried. DFT relaxed the shape that it has in the crystal's start, and the potential's lowest. They ended within 0.3 kJ/mol.", "ligand_atoms_at_bonding_distance": "Ga has 2 C and 2 N", "dipole_D": 2.89, "structure_Å": "Ga -0.366 -0.069 1.739; Si -2.359 -2.088 -2.946; Si 2.395 2.003 1.981; N -1.540 -1.324 -1.581; N -0.043 -0.070 -0.327; N 1.209 1.030 1.167; C 0.278 -0.105 -2.686; C 1.384 0.733 -2.521; C -0.436 -0.501 -1.541; C 1.790 1.178 -1.269; C -3.763 -3.034 -2.143; C -1.199 -3.260 -3.839; C -3.027 -0.791 -4.125; C 1.956 1.889 3.804; C 2.312 3.797 1.418; C 4.133 1.336 1.703; C -1.958 1.008 2.180; C 0.133 -1.816 2.507; C 1.045 0.756 -0.147; H -0.023 -0.443 -3.676; H 1.945 1.045 -3.406; H 2.654 1.832 -1.149; H -1.923 -1.500 -0.652; H -3.388 -3.789 -1.434; H -4.358 -3.563 -2.904; H -4.445 -2.361 -1.600; H -0.325 -2.744 -4.263; H -1.724 -3.762 -4.667; H -0.827 -4.037 -3.153; H -3.728 -0.118 -3.607; H -3.568 -1.271 -4.956; H -2.230 -0.171 -4.561; H 1.997 0.846 4.157; H 0.940 2.273 3.992; H 2.655 2.478 4.420; H 2.525 3.900 0.342; H 3.041 4.418 1.963; H 1.308 4.215 1.599; H 4.211 0.295 2.053; H 4.880 1.935 2.251; H 4.413 1.350 0.638; H -2.017 1.890 1.525; H -1.910 1.355 3.224; H -2.884 0.424 2.067; H 1.023 -2.216 2.001; H -0.684 -2.547 2.412; H 0.361 -1.713 3.580"}}}, "run_times": ["r²SCAN single point on a molecule, to choose its spin, in VASP (47 atoms): 61 s on 16 vCPUs (AMD EPYC).", "rev-vdW-DF2 relaxation of a crystal and its cell in VASP (188 atoms): 1,525 s on 16 vCPUs (AMD EPYC).", "single points on a crystal, up to r²SCAN+rVV10, in VASP (188 atoms): 1,089 s on 16 vCPUs (AMD EPYC).", "single points on a crystal, up to PBE0, in VASP (188 atoms): 7,178 s on 32 vCPUs (AMD EPYC).", "rev-vdW-DF2 single point on a molecule in its crystal's shape, in VASP (47 atoms): 178 s on 16 vCPUs (AMD EPYC).", "a search of a molecule's shapes, with the learned potential OrbMol-v2 (47 atoms): 71 s on 8 vCPUs (Intel Xeon).", "rev-vdW-DF2 relaxation of a molecule in VASP, 2 runs (47 atoms): 436 to 1,027 s each on 16 vCPUs (AMD EPYC).", "single points on a molecule, up to r²SCAN+rVV10, in VASP (47 atoms): 620 s on 16 vCPUs (AMD EPYC).", "single points on a molecule, up to PBE0, in VASP (47 atoms): 521 s on 16 vCPUs (Intel Xeon)."]}